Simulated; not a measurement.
{"formula": "La2Ta2O7F2", "space_group": "C2/m", "property": "electronic permittivity and Born charges", "method": {"name": "HSE06 perturbation theory, with the ions held, on the structure from r²SCAN", "program": "dft", "known_error": "In our tests of HSE06 on 19 crystals without moments, the electronic permittivity was typically 2% from the measured one, and at worst 35% too low."}, "notes": ["The indices and the reflectance, at normal incidence, hold well below the gap and above the vibrations, and the polarisability is by Clausius and Mossotti's relation. A single permittivity is a mean over directions, and the single index and the reflectance follow from the mean electronic permittivity. The principal indices are listed lowest first, and the birefringence is their spread.", "Tensors have x along a and y in the plane of a and b, and a Born tensor is that of the atom at its site's listed position, with a row for each direction of the field. An element's sites are numbered in the structure's order.", "The structure's stability wasn't tested in HSE06.", "The values leave out spin–orbit coupling.", "The remaining notes are on the crystal's structure and ground state.", "In a wide-gap oxide of Ti, V, Nb, Ta, Mo or W, the gap in r²SCAN is typically 0 to 15% below the measured edge of absorption, by our tests."], "values": {"electronic_permittivity": 3.81, "refractive_index": 1.95, "principal_refractive_indices": [1.902, 1.951, 1.999], "birefringence": 0.098, "reflectance_below_the_gap": 0.104, "electronic_polarisability_Å3_per_formula_unit": 21.4, "electronic_permittivity_tensor": [[3.79, 0, -0.06], [0, 4.0, 0], [-0.06, 0, 3.64]], "born_charges_e": [{"site": "La", "mean": 4.15, "tensor": [[4.33, 0, 0.05], [0, 4.17, 0], [0.15, 0, 3.95]]}, {"site": "Ta", "mean": 6.84, "tensor": [[6.17, 0, -0.51], [0, 7.91, 0], [-0.56, 0, 6.43]]}, {"site": "O1", "mean": -2.89, "tensor": [[-0.93, 0, 0.91], [0, -1.15, 0], [0.87, 0, -6.6]]}, {"site": "O2", "mean": -2.56, "tensor": [[-3.7, 0, 0.58], [0, -1.96, 0], [0.59, 0, -2.03]]}, {"site": "O3", "mean": -2.6, "tensor": [[-4.09, 0, -0.31], [0, -2.04, 0], [-0.43, 0, -1.68]]}, {"site": "O4", "mean": -2.94, "tensor": [[-1.34, 0, -0.14], [0, -5.98, 0], [-0.16, 0, -1.49]]}, {"site": "F", "mean": -1.44, "tensor": [[-0.9, 0, -0.12], [0, -1.53, 0], [-0.02, 0, -1.89]]}]}, "structure": {"cell": {"a": 15.532, "b": 3.915, "c": 6.719, "beta": 114.54}, "sites": [["La", "4i", 0.2991, 0, 0.3013], ["Ta", "4i", 0.0377, 0, 0.3073], ["O", "2a", 0, 0, 0], ["O", "4i", 0.0823, 0, 0.6634], ["O", "4i", 0.1757, 0, 0.4279], ["O", "4i", 0.4531, 0, 0.6588], ["F", "4i", 0.2884, 0, 0.9193]], "relaxed_in": "r²SCAN", "starting_structure": "a guess, made by putting other elements into another crystal's structure, and relaxing or resizing it with learned potentials"}, "ground_state": {"method": "r²SCAN", "program": "dft", "energy_above_hull_meV_per_atom": 0, "magnetic_order": "none"}, "run_times": {"this_property": ["HSE06 single point (13 atoms, 15 k-points): 7 s on 16 vCPUs (AMD EPYC).", "HSE06 DFPT permittivity and Born charges with their ground state (13 atoms, 15 k-points, further k-points of its own for the field's response): 41 s on 16 vCPUs (AMD EPYC).", "Together these used 13 vCPU-minutes."]}}